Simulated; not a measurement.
{"formula": "LaSn", "space_group": "Cmcm", "property": "vacancy", "of": {"defect": "Sn vacancy", "charge": 0}, "method": {"name": "r²SCAN supercell, relaxed in a fixed cell", "program": "dft", "known_error": "In 25 pure metals the vacancy's energy was 0.3 eV from the measured one on average and up to 1.1 eV off; no alloy or metallic compound was checked, and of magnetic compounds only two oxides, whose O vacancies were 0.3 and 0.9 eV too high."}, "notes": ["It is in a supercell of 48 atoms that repeats every 12.0 Å.", "Its cell was run without spin, so no moment was looked for.", "In the compound the chemical potential of Sn is at most its element's, and wherever it is lower, the vacancy costs less by as much.", "The values leave out spin–orbit coupling."], "structure": {"cell": {"a": 4.839, "b": 12.006, "c": 4.446}, "sites": [["La", "4c", 0, 0.1361, 0.25], ["Sn", "4c", 0, 0.4136, 0.25]], "relaxed_in": "r²SCAN", "starting_structure": "a calculated one from the Materials Project"}, "values": {"formation_energy_with_its_atom_put_in_its_element_eV": 2.62, "the_same_with_no_atom_moved_eV": 2.72, "element_as": "grey Sn (space group Fd-3m)", "change_of_net_moment_muB": null}, "ground_state": {"method": "r²SCAN", "program": "dft", "energy_above_hull_meV_per_atom": 0, "magnetic_order": "none"}, "notes_on_the_results": {"notes": ["Relaxing moves the nearest atoms: 2 Sn by 0.11 Å inwards; 7 La by between 0.04 Å inwards and 0.08 Å outwards.", "A learned potential (PET-OMat) gave DFT its first guess, and found no other low minimum by pushing the atoms around this vacancy."]}, "run_times": {"this_property": ["The learned potential PET-OMat, relaxations of a supercell with a vacancy (47 atoms, 1 defect position): 27 s on 16 vCPUs (AMD EPYC).", "r²SCAN relaxation in a fixed cell, 2 runs (16 k-points, 4 steps): 23 s (48 atoms) and 76 s (47 atoms) on 16 vCPUs.", "r²SCAN single point, 2 runs (4 atoms): 10 s (192 k-points) and 27 s (1,152 k-points) on 4 vCPUs (Intel Xeon).", "r²SCAN single point, 2 runs (47 atoms): 54 s (16 k-points) and 73 s (96 k-points) on 16 vCPUs.", "Together these used 70 vCPU-minutes.", "Its runs, timed or not, include those on the perfect crystal, but not any shared ones behind its element's energy."]}}